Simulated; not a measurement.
{"formula": "VNiP", "space_group": "Pnma", "property": "magnetic moments under pressure", "method": {"name": "r²SCAN, from cells of slightly less and more volume with the shape and atoms relaxed, at 0 K", "program": "dft", "known_error": "In our tests of r²SCAN on three strongly magnetic metals, the net moment's fall with pressure was within 12% of the measured one in two of them, but three times too small in YFe₂, and in 29 crystals whose d ln m/d ln V was 1 or more, another meta-GGA found no magnetic order in half, and typically differed by a factor of two in the rest."}, "notes": ["r²SCAN can give V, Cr or Mn moments that are too large, or that the real metal lacks, and may then make it far too soft. In one test, on ten metals in which a third or more of the atoms were of those elements and had at least 1 μB, three bulk moduli were 24 to 43% below the measured ones, and the rest within 18%."], "caution": "The crystal's structure or ground state is in some doubt; see the notes after the results.", "values": {"log_moment_slope_with_log_volume": 4.11, "hydrostatic_bulk_modulus_GPa": 181}, "structure": {"cell": {"a": 5.85, "b": 3.515, "c": 6.807}, "sites": [["V", "4c", 0.0273, 0.25, 0.1686], ["Ni", "4c", 0.1437, 0.25, 0.5649], ["P", "4c", 0.2654, 0.25, 0.8748]], "relaxed_in": "r²SCAN", "starting_structure": "a calculated one from the Materials Project"}, "ground_state": {"method": "r²SCAN", "program": "dft", "energy_above_hull_meV_per_atom": 0, "magnetic_order": "antiferromagnetic"}, "notes_on_the_results": {"notes": ["With 2% less and more volume (steps of 0.02 in ln V), and the shape and atoms relaxed, in the same magnetic order, the pressure changes by +3.78 and −3.44 GPa, which is a bulk modulus of 181 GPa. Each 1% of volume changes a by 0.35%, b by 0.39% and c by 0.27%.", "The integral of the spin density's size, which is 0.57 μB per atom, changes by −8.61% when squeezed and by +7.84% when stretched, so d ln m/d ln V is 4.11.", "The remaining notes are on the crystal's structure and ground state.", "Only some starts reach its moments, and DFT often gives such a metal moments that the real one lacks, so this one's may not be real."]}, "run_times": {"this_property": ["r²SCAN relaxation in a fixed cell, 7 runs (24 atoms, 336 k-points, spin-polarised): from 62 s (2 steps) to 1.8 min (3 steps) on 16 vCPUs (AMD EPYC), summing to 8.8 min."]}}